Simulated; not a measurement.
{"formula": "YInO3", "space_group": "Pnma", "property": "surface energy and band edges", "of": {"face": "(0 0 1)", "termination": "2 O, with O at 0.24 Å beneath it as cut"}, "method": {"name": "r²SCAN on a slab, with HSE06 for the band edges that are marked so", "program": "dft", "known_error": "In our tests on ten faces, ionisation energies were on average 0.4 eV off in HSE06 and 0.8 in r²SCAN, and up to 1.1 and 1.7 too low (MgO), and seven faces' affinities 0.3 and 0.4 eV off on average, and up to 0.9 and 1.2; the surface energy is untested."}, "notes": ["The band edges are the crystal's own, and leave out the face's states in the gap.", "The cut breaks 12.7 Y–O (2.22 to 2.56 Å) and 8.5 In–O (2.13 Å) bonds per nm², for the two new faces together.", "The slab is bare and stoichiometric. A learned potential (PET-OMat) chose its cut and starting positions, from which r²SCAN relaxed it, with its middle held. A reconstruction may have been missed.", "The remaining notes are on the crystal's structure and ground state.", "The gap in r²SCAN is typically 20 to 30% too narrow, by our tests."], "caution": "The crystal's structure or ground state is in some doubt; see the notes after the results.", "structure": {"cell": {"a": 5.808, "b": 8.118, "c": 5.484}, "sites": [["Y", "4c", 0.0649, 0.25, 0.477], ["In", "4a", 0, 0, 0], ["O", "4c", 0.4309, 0.25, 0.6431], ["O", "8d", 0.1914, 0.5745, 0.6873]], "relaxed_in": "r²SCAN", "starting_structure": "a calculated one from the Materials Cloud three-dimensional crystals database, as copied in the data set Massive Atomic Diversity", "slab": {"atoms": 60, "thickness_A": 16.5, "surface_cell": {"a": 5.81, "b": 8.12, "gamma": 90.0}}}, "values": {"surface_energy_J_per_m2": 1.48, "ionisation_energy_eV": 6.14, "electron_affinity_eV": 2.7, "ionisation_energy_hse06_eV": 6.72, "electron_affinity_hse06_eV": 2.44, "gap_at_face_eV": 2.53, "filled_surface_states_above_valence_top_eV": 0.21, "empty_surface_states_below_conduction_bottom_eV": 0.7, "tensile_surface_stress_averaged_over_directions_N_per_m": 2.4, "outer_atoms_move_out_from_slab_middle_A": {"O": -0.26}}, "ground_state": {"method": "r²SCAN", "program": "dft", "energy_above_hull_meV_per_atom": 44, "magnetic_order": "none"}, "notes_on_the_results": {"notes": ["Another cut of this face gives 1.44 J/m².", "The remaining notes are on the crystal's structure and ground state.", "Another structure of this formula, a measured one (COD 4031663) in space group P6_3cm, lies 40 meV per atom below the crystal."]}, "run_times": {"this_property": ["The learned potential PET-OMat, first guess at the structure, which DFT may not use (20 atoms): 13 s on 4 vCPUs (AMD EPYC).", "The learned potential PET-OMat, screening and relaxations of candidate slabs, 3 runs (at most 128 atoms): from 3.3 min (1 face) to 12 min (13 faces) on 16 vCPUs (AMD EPYC), summing to 19 min.", "r²SCAN relaxation in a fixed cell, 8 runs (6 k-points, cell with vacuum): from 19 s (40 atoms, 4 steps) to 85 s (120 atoms, 7 steps) on 16 vCPUs (AMD EPYC), summing to 4.8 min.", "r²SCAN single point, 7 runs (cell with vacuum): from 18 s (80 atoms, 4 k-points) to 43 s (120 atoms, 6 k-points) on 16 vCPUs (AMD EPYC), summing to 3.4 min.", "r²SCAN single point, 8 runs: from 14 s (20 atoms, 60 k-points) to 77 s (40 atoms, 12 k-points, cell with vacuum) on 4 vCPUs (Intel Xeon), summing to 5.9 min.", "r²SCAN single point with band energies, 4 runs (cell with vacuum): from 57 s (60 atoms, 12 k-points, bands at 22 k-points) to 86 s (120 atoms, 6 k-points, bands at 17 k-points) on 16 vCPUs (AMD EPYC), summing to 4.5 min.", "r²SCAN single point with band energies, 2 runs (20 atoms, bands at 1 k-point): 5 s (24 k-points) and 5 s (36 k-points) on 4 vCPUs (AMD EPYC).", "HSE06 single point with band energies (20 atoms, 24 k-points, bands at 1 k-point): 18 s on 16 vCPUs (AMD EPYC).", "HSE06 single point (80 atoms, 4 k-points, cell with vacuum): 38 min on 32 vCPUs (AMD EPYC).", "HSE06 single point, 3 runs (40 atoms, 6 k-points, cell with vacuum): 4.9 to 7.4 min each on 16 vCPUs (AMD EPYC), summing to 19 min.", "Together these used 35 vCPU-hours.", "These runs were for 4 cuts of its faces together."]}}